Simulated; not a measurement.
{"title": "H₂O breaking the last Si–Si back bond of (*Si)Si(OH)₃, on Si(110), with one H on each top Si atom (after 2 H₂O)", "sort": "cleavage of the last back bond", "process": "chemical etching, by neutral molecules or atoms in a vacuum, with no ions, light or solvent", "equation": "(*Si)Si(OH)₃ + H₂O(g) → *SiH + Si(OH)₄(g)", "notation": "A star marks an atom that is bound to the rest of the solid, a dot a dangling bond, and (g) one molecule or atom in the gas.", "surface": "Si(110), with one H on each top Si atom. On the reacting Si atom, OH took the place of H. The surface had already been through (*Si)(*SiH)₂Si(OH) + H₂O(g) → (*Si)(*SiH)Si(OH)₂ + *SiH₂. Then came (*Si)(*SiH)Si(OH)₂ + H₂O(g) → (*Si)Si(OH)₃ + *SiH₂. Each earlier step gave the lowest such product that a search found, whatever its barrier.", "molecules": ["H₂O, water"], "series": [{"series": "A molecule breaks one of a surface atom's bonds (the proton's relay: none; the surface: Si(110), with one H on each top Si atom; the site: 1; the bond: to *Si (a back bond); the atom's end groups: (OH)₃; the atom's bonds to the solid: 1; the earlier steps: 2 × H₂O)", "what_changes": "the etchant", "here": "H₂O"}, {"series": "A molecule breaks one of a surface atom's bonds (the etchant: H₂O; the surface: Si(110), with one H on each top Si atom; the site: 1; the bond: to *Si (a back bond); the atom's end groups: (OH)₃; the atom's bonds to the solid: 1; the earlier steps: 2 × H₂O)", "what_changes": "the proton's relay", "here": "none"}, {"series": "A molecule breaks one of a surface atom's bonds (the etchant: H₂O; the proton's relay: none; the atom's end groups: (OH)₃; the atom's bonds to the solid: 1; the earlier steps: 2 × H₂O; the kind of bond: one to the solid)", "what_changes": "the surface and its site", "here": "Si(110), with one H on each top Si atom; site 1; (*Si)Si(OH)₃; bond to *Si (a back bond)"}, {"series": "A molecule breaks one of a surface atom's bonds (the etchant: H₂O; the proton's relay: none; the surface: Si(110), with one H on each top Si atom; the site: 1; the atom's end groups at first: (OH); the kind of bond: one to the solid; the earlier steps' gas: H₂O)", "what_changes": "the number of earlier steps on that atom, and where an atom has unlike bonds the one that breaks", "here": "2, (*Si)Si(OH)₃, bond to *Si (a back bond)"}], "method": {"slab": "The slab was cut from the bulk crystal, with 5 atomic layers and an H-capped back. The lowest layer and its H are held. For this record DFT relaxed all but the 24 held atoms of the slab's 91 (Si₆₀H₂₈O₃), in a periodic cell of 11.53 by 10.87 Å at 90° (1.25 nm²) that is 27.5 Å high. The cell's sides and the held atoms' places were set beforehand, with our DFT code, another plane-wave PAW code.", "dft": "Plane-wave PAW DFT in VASP 6.6.1, with a cutoff of 500 eV, a 2×2 mesh of k-points shifted from Γ by 0.5 and 0.5 of a step, Gaussian smearing of 0.01 eV and a dipole correction. Each gas is one molecule in a box, at the same cutoff. The PAW datasets are VASP's H_GW, O_GW_new and Si, whose projectors are applied in real space on slabs. Structures were converged on r²SCAN+rVV10's own forces, to 0.03 eV/Å unless a doubt says otherwise, by our optimiser, in which a learned potential only chooses the next point. Each energy is then a single point from a fresh start, with its total moment held at a whole number. Where a closed shell on a slab had orbitals that polarise easily, or a narrow gap, a start with opposed moments was tried too, and a triplet if that won, if the gap was narrow or, in r²SCAN+rVV10, if one atom had filled and empty levels close together. A molecule with a small gap was tried at other total moments. Other methods began from r²SCAN+rVV10's moments, and on a slab kept an open shell's total. The lowest state is given, and that search can miss a lower one. The values in HSE06-D3(BJ), rev-vdW-DF2 and RPBE are such single points on r²SCAN+rVV10's structures, and not those methods' own minima or saddles. RPBE has no dispersion term, so can put a state that dispersion binds, as it does a large adsorbed molecule, far too high. Short launches in RPBE start each run, seed its spins, and print the charges of r²SCAN+rVV10's orbitals, which they then hold still. Their energies and forces, of which VASP can warn, aren't used. HSE06's exact exchange is on VASP's coarser grid (PRECFOCK = Fast), which by an estimate puts about 1% of such cases off by 0.02 to 0.05 eV, or over 10% of a small value.", "search": "Paths were searched with the potential PET-MAD (PET-MAD-S 1.6, learned from r²SCAN without spin), with D3(BJ) added. From 1 choice of reacting atoms it relaxed 106 poses with the bonds half made, tried to climb from 13 of them to saddles, and drove the bonds from 10 other starts, and found 4 paths, repeats included. 3 of the lowest paths were then tried in DFT. The record gives one that runs downhill from the gas if there is one, and otherwise the lowest, preferring those without side reactions. Each saddle has a negative curvature in DFT, and was followed down on both sides. A lower path, or another reaction altogether, may exist. Any barrier between the gas and the path's start wasn't searched for in DFT. Beside those counts, a second search from 29 new starts, with another learned potential, offered DFT no further path. The lowest product was also sought by a second search, from new starts.", "clusters": "A value “on a cluster” is the slab's in HSE06-D3(BJ), plus the named method's less HSE06-D3(BJ)'s on H14O4Si5, which is cut from each structure around the reacting atoms, with H on its 9 cut bonds. A gas is its own cluster. Those runs are PySCF's, all-electron and scalar-relativistic (X2C), with density fitting and no counterpoise correction. The functionals are in x2c-TZVPPall with added diffuse functions, and the VV10 and rVV10 terms are evaluated on densities that were converged without them. CCSD(T) is on restricted Hartree–Fock orbitals in x2c-TZVPPall, with a frozen core, and without the empty natural orbitals that MP2 and HSE06 hardly fill. MP2 adds those orbitals and the step to x2c-QZVPPall with diffuse functions, without extrapolating. Whatever the cluster leaves out, such as most of a molecule's binding by dispersion, stays the hybrid's. As a test of the cut, the change from r²SCAN+rVV10 to HSE06-D3(BJ) in the barrier differs by 0.05 eV between cluster and slab, or 5% of that value. In six steps of deposition, ωB97M-V's values on a cluster lay a mean 0.07 eV (6%) from its values on the whole slab in our DFT code, mostly binding more, and 0.19 eV (25%) for one adsorption.", "zero_point_terms": "They are harmonic, from the vibrations of 14 atoms at and around the reacting bonds, with all the others held. DFT's are from central differences of 0.03 Å, which soften the turning of an X–H, so that a free H₂'s or HF's reads up to about 200i cm⁻¹. "}, "known_errors": ["Where 17 saddles from the same search were set against experiments, mostly for small molecules on silicon and metals, r²SCAN+rVV10's energy from the gas was off by 0.38 eV on average (70% of their mean size), and too low in 16. Against seven measured activation energies of eliminations from silanes, halodisilanes and germanes in the gas, r²SCAN+rVV10 with zero-point terms was off by 0.18 eV on average (8%), and missed our mark on the changes between like reactions (0.28 eV off, or about 100% of their mean size). On those molecules ωB97M-V (7%) and CCSD(T) (5%) met our marks. The highest step of one atom's removal didn't predict the measured activation energies of eight whole etches of Si and SiO₂, and missed our mark. Three of those, all by halogens or their atoms, had a stage for which no path to a stable product was found, and the other five were off by 0.8 eV on average (about 80%). These checks, and any counts of repeated searches, are from calculations in our DFT code, another code. The quickest 26 of 28 steps that were searched afresh in both codes had the same sort of outcome, though in one a search found only a part of the path. Their r²SCAN+rVV10 barriers and other energies differed by a mean 0.018 eV (under 2%), and by at most 0.05 eV but for two reaction energies (0.13 and 0.28 eV), whose searches probably found different products. The other 2 weren't compared.", "In a random 44 steps with a whole barrier, a harder search from another seed moved that by a mean 0.04 eV (3%), and lowered no highest saddle by over 0.05 eV, but in two it found only a barrier 0.3 or 0.5 eV (5 or 48%) higher. Of eight with a partial or stray path, it lowered one by 1.05 eV (75% of those barriers' mean). Of 11 with no barrier, it gave a saddle in one. ", "Energies are electronic ones, extrapolated to no smearing, with no zero-point, thermal or entropy terms and no spin–orbit coupling. They hold for this slab and coverage, and the slab's size wasn't varied for this case.", "A surface that earlier steps prepared may not be in its lowest form. ", "The earlier steps leave the group in a pit, where its neighbours' new atoms can press on it, and its leaving relieves that strain. "], "reacting_bonds": {"mechanism_searched": "The reacting Si atom gains OH, and the Si atom from which it parts gains H.", "site_and_mechanism": "directly", "bonds_to_form": ["Si49–O92", "Si46–H93"], "bonds_to_break": ["O92–H93", "Si49–Si46"]}, "outcome": "One saddle was found on the path.", "values": [{"quantity": "barrier", "definition": "The energy of the saddle less that of the path's start.", "eV": {"r²SCAN+rVV10": 1.14, "CCSD(T) on a cluster": 1.23, "HSE06-D3(BJ)": 1.16, "rev-vdW-DF2": 1.15, "RPBE": 1.25, "ωB97M-V on a cluster": 1.17}, "agreement": "The slab's 3 methods with dispersion span 0.02 eV, or 2% of r²SCAN+rVV10's value.", "zero_point_term_to_add_eV": {"r²SCAN+rVV10": 0.01}}, {"quantity": "saddle's energy from the gas", "definition": "The energy of the saddle less that of the reactants apart. It's negative where the saddle lies below the gas's level.", "eV": {"r²SCAN+rVV10": 0.63, "CCSD(T) on a cluster": 0.79, "HSE06-D3(BJ)": 0.69, "rev-vdW-DF2": 0.68, "RPBE": 1.07, "ωB97M-V on a cluster": 0.71}, "agreement": "The slab's 3 methods with dispersion agree on the sign, and span 0.06 eV, or 10% of r²SCAN+rVV10's value. RPBE, without dispersion, has the same sign as r²SCAN+rVV10.", "zero_point_term_to_add_eV": {"r²SCAN+rVV10": 0.12}}, {"quantity": "reverse barrier", "definition": "The energy of the saddle less that of the path's end.", "eV": {"r²SCAN+rVV10": 3.51, "CCSD(T) on a cluster": 3.64, "HSE06-D3(BJ)": 3.35, "rev-vdW-DF2": 3.38, "RPBE": 4.21, "ωB97M-V on a cluster": 3.58}, "agreement": "The slab's 3 methods with dispersion span 0.16 eV, or 5% of r²SCAN+rVV10's value.", "zero_point_term_to_add_eV": {"r²SCAN+rVV10": 0.11}}, {"quantity": "adsorption energy", "definition": "The energy of the path's start less that of the reactants apart. It's negative where the gas binds, before it reacts. Only places near the reacting sites were searched.", "eV": {"r²SCAN+rVV10": -0.51, "CCSD(T) on a cluster": -0.44, "HSE06-D3(BJ)": -0.47, "rev-vdW-DF2": -0.47, "RPBE": -0.18, "ωB97M-V on a cluster": -0.46}, "agreement": "The slab's 3 methods with dispersion agree on the sign, and span 0.04 eV, or 8% of r²SCAN+rVV10's value. RPBE, without dispersion, has the same sign as r²SCAN+rVV10.", "zero_point_term_to_add_eV": {"r²SCAN+rVV10": 0.11}}, {"quantity": "reaction energy", "definition": "The energy of the products apart less that of the reactants apart. It's negative where the step releases energy. The surface after was relaxed from this path's end, and may not be in its lowest form.", "eV": {"r²SCAN+rVV10": -2.49, "CCSD(T) on a cluster": -2.45, "HSE06-D3(BJ)": -2.23, "rev-vdW-DF2": -2.32, "RPBE": -3.36, "ωB97M-V on a cluster": -2.47}, "agreement": "The slab's 3 methods with dispersion agree on the sign, and span 0.26 eV, or 10% of r²SCAN+rVV10's value. RPBE, without dispersion, has the same sign as r²SCAN+rVV10.", "zero_point_term_to_add_eV": {"r²SCAN+rVV10": -0.01}}, {"quantity": "reaction energy before anything leaves", "definition": "The energy of the path's end less that of the reactants apart.", "eV": {"r²SCAN+rVV10": -2.88, "CCSD(T) on a cluster": -2.86, "HSE06-D3(BJ)": -2.66, "rev-vdW-DF2": -2.69, "RPBE": -3.14, "ωB97M-V on a cluster": -2.87}, "agreement": "The slab's 3 methods with dispersion agree on the sign, and span 0.22 eV, or 8% of r²SCAN+rVV10's value. RPBE, without dispersion, has the same sign as r²SCAN+rVV10.", "zero_point_term_to_add_eV": {"r²SCAN+rVV10": 0.0}}, {"quantity": "desorption energy of what leaves", "definition": "The energy of the products apart less that of the path's end. It includes the surface's relaxation afterwards, and no barrier to it was searched for.", "eV": {"r²SCAN+rVV10": 0.39, "CCSD(T) on a cluster": 0.4, "HSE06-D3(BJ)": 0.43, "rev-vdW-DF2": 0.37, "RPBE": -0.22, "ωB97M-V on a cluster": 0.41}, "agreement": "The slab's 3 methods with dispersion agree on the sign, and span 0.06 eV, or 15% of r²SCAN+rVV10's value. RPBE, without dispersion, has the opposite sign to r²SCAN+rVV10.", "zero_point_term_to_add_eV": {"r²SCAN+rVV10": -0.01}}], "rate_constants": {"about": "log₁₀ of rates in s⁻¹ over one saddle at one site, by harmonic transition-state theory. Each takes its method's energies, and r²SCAN+rVV10's quantum vibrations of the atoms that the zero-point terms cover, with those under 50 cm⁻¹ raised to that. The spread is that of the methods with dispersion. It isn't the whole error, since tunnelling, other paths, anharmonic motion and the other atoms' entropy are left out. None is given where a barrier is too low for the theory, or from a molecule that the method binds by under 3kT. They haven't been checked against measurements, and aren't rates of growth or etching.", "tables": [{"of": "From the gas over the saddle. It's for a free site and an ideal gas at 1 Torr, and holds while adsorbed molecules mostly desorb again. None is given where they would mostly fill the site.", "rates": [{"celsius": 25, "log10_per_second": {"r²SCAN+rVV10": -10.4, "CCSD(T) on a cluster": -13.1, "HSE06-D3(BJ)": -11.5, "rev-vdW-DF2": -11.3, "RPBE": -17.8, "ωB97M-V on a cluster": -11.8}, "spread_in_decades": 2.7}, {"celsius": 250, "log10_per_second": {"r²SCAN+rVV10": -5.3, "CCSD(T) on a cluster": -6.8, "HSE06-D3(BJ)": -5.9, "rev-vdW-DF2": -5.8, "RPBE": -9.5, "ωB97M-V on a cluster": -6.1}, "spread_in_decades": 1.5}, {"celsius": 600, "log10_per_second": {"r²SCAN+rVV10": -2.5, "CCSD(T) on a cluster": -3.4, "HSE06-D3(BJ)": -2.9, "rev-vdW-DF2": -2.8, "RPBE": -5.0, "ωB97M-V on a cluster": -3.0}, "spread_in_decades": 0.9}]}, {"of": "From the path's start over the saddle. The molecule can desorb instead, so this doesn't rank gases by how readily they react.", "rates": [{"celsius": 25, "log10_per_second": {"r²SCAN+rVV10": -7.5, "CCSD(T) on a cluster": -9.0, "HSE06-D3(BJ)": -7.9, "rev-vdW-DF2": -7.8, "RPBE": null, "ωB97M-V on a cluster": -8.1}, "spread_in_decades": 1.5}, {"celsius": 250, "log10_per_second": {"r²SCAN+rVV10": 0.7, "CCSD(T) on a cluster": -0.2, "HSE06-D3(BJ)": 0.5, "rev-vdW-DF2": 0.5, "RPBE": null, "ωB97M-V on a cluster": 0.4}, "spread_in_decades": 0.9}, {"celsius": 600, "log10_per_second": {"r²SCAN+rVV10": 5.0, "CCSD(T) on a cluster": 4.5, "HSE06-D3(BJ)": 4.9, "rev-vdW-DF2": 4.9, "RPBE": null, "ωB97M-V on a cluster": 4.8}, "spread_in_decades": 0.5}]}, {"of": "Backwards from the path's end over the saddle. The molecule can desorb instead, so this doesn't rank gases by how readily they react.", "rates": [{"celsius": 25, "log10_per_second": {"r²SCAN+rVV10": -50.5, "CCSD(T) on a cluster": -52.8, "HSE06-D3(BJ)": -47.9, "rev-vdW-DF2": -48.3, "RPBE": null, "ωB97M-V on a cluster": -51.8}, "spread_in_decades": 4.9}, {"celsius": 250, "log10_per_second": {"r²SCAN+rVV10": -24.4, "CCSD(T) on a cluster": -25.8, "HSE06-D3(BJ)": -23.0, "rev-vdW-DF2": -23.2, "RPBE": null, "ωB97M-V on a cluster": -25.2}, "spread_in_decades": 2.8}, {"celsius": 600, "log10_per_second": {"r²SCAN+rVV10": -10.7, "CCSD(T) on a cluster": -11.5, "HSE06-D3(BJ)": -9.8, "rev-vdW-DF2": -9.9, "RPBE": null, "ωB97M-V on a cluster": -11.1}, "spread_in_decades": 1.7}]}]}, "notes": ["A separate search over sites and conformers found no product of this equation alone that lies more than 0.05 eV below this path's."], "states": {"about": "All of these are r²SCAN+rVV10's, unless a key names another method. An atom's number is its place in the cell, and a bonded neighbour is any atom within about 1.3 times the sum of the covalent radii, which at a saddle can be a mere contact. Energies count from the surface before the step, with any arriving gas far away. An imaginary wavenumber is from DFT's curvature along a direction that the optimiser's model gave, so its size is roughly a lower limit. Stiff vibrations are the harmonic ones above 1300 cm⁻¹, of the atoms around the reacting bonds alone. A slab's gap and edges are those of the whole thin slab at its k-points, surface states and underside included, so they aren't the material's own. Those points omit Γ, so they can overstate even the slab's gap, and serve only to compare states. Where a molecule has no bound empty level, its LUMO is a state of its box. The dipole is the whole cell's, and is positive where its positive end is on top. Bader's charges are left out where their basins were doubtful, and on a slab with covalent bonds between like atoms, where their signs can mislead. Hirshfeld's are on another scale, and are usually several times smaller. ", "in_order": [{"state": "the surface before the step", "is": "a minimum", "lengths_Å": {"Si49–Si46": 2.47}, "stiff_vibrations_per_cm": [3680, 3716, 3812], "bonded_neighbours_Å": {"Si46": "Si37 2.36, Si39 2.37, Si28 2.47, Si49 2.47", "Si49": "O84 1.64, O89 1.64, O86 1.64, Si46 2.47"}, "hirshfeld_charges_e": {"Si46": 0.01, "Si49": 0.43}, "gap_eV": {"r²SCAN+rVV10": 2.07, "HSE06-D3(BJ)": 2.5}, "band_edges_from_the_vacuum_eV": {"r²SCAN+rVV10": {"highest_filled": -5.21, "lowest_empty": -3.14}, "HSE06-D3(BJ)": {"highest_filled": -5.47, "lowest_empty": -2.96}}, "dipole_e_Å": 0.06}, {"state": "the arriving gas", "is": "a molecule of H₂O", "lengths_Å": {"O92–H93": 0.96}, "stiff_vibrations_per_cm": [1629, 3778, 3882], "bonded_neighbours_Å": {"O92": "H93 0.96, H94 0.96", "H93": "O92 0.96"}, "hirshfeld_charges_e": {"O92": -0.31, "H93": 0.15}, "homo_lumo_gap_eV": {"r²SCAN+rVV10": 7.19, "HSE06-D3(BJ)": 7.95}}, {"state": "the path's start", "is": "a minimum", "energy_eV": -0.51, "lengths_Å": {"Si49–O92": 3.47, "Si46–H93": 5.06, "O92–H93": 0.97, "Si49–Si46": 2.45}, "stiff_vibrations_per_cm": [1623, 3266, 3646, 3677, 3785, 3827], "bonded_neighbours_Å": {"Si46": "Si37 2.36, Si39 2.36, Si49 2.45, Si28 2.46", "Si49": "O84 1.62, O86 1.64, O89 1.66, Si46 2.45", "O92": "H94 0.96, H93 0.97", "H93": "O92 0.97"}, "hirshfeld_charges_e": {"Si46": 0.01, "Si49": 0.43, "O92": -0.24, "H93": 0.13}, "gap_eV": {"r²SCAN+rVV10": 2.07, "HSE06-D3(BJ)": 2.51}, "dipole_e_Å": 0.07}, {"state": "the saddle", "is": "a saddle", "energy_eV": 0.63, "lengths_Å": {"Si49–O92": 1.88, "Si46–H93": 3.48, "O92–H93": 0.98, "Si49–Si46": 3.02}, "angles_deg": {"H93–O92–Si49": 114, "Si46–Si49–O92": 85, "O92–H93–Si46": 78, "Si49–Si46–H93": 43}, "stiff_vibrations_per_cm": [1517, 3352, 3379, 3573, 3826, 3828], "bonded_neighbours_Å": {"Si46": "Si39 2.36, Si37 2.37, Si28 2.49", "Si49": "O89 1.64, O84 1.65, O86 1.65, O92 1.88", "O92": "H93 0.98, H94 0.98, Si49 1.88", "H93": "O92 0.98"}, "hirshfeld_charges_e": {"Si46": -0.04, "Si49": 0.48, "O92": -0.13, "H93": 0.13}, "gap_eV": {"r²SCAN+rVV10": 2.05, "HSE06-D3(BJ)": 2.49}, "dipole_e_Å": 0.15}, {"state": "the path's end", "is": "a minimum", "energy_eV": -2.88, "lengths_Å": {"Si49–O92": 1.63, "Si46–H93": 1.49, "O92–H93": 2.72, "Si49–Si46": 5.26}, "stiff_vibrations_per_cm": [2210, 3762, 3814, 3829, 3859], "bonded_neighbours_Å": {"Si46": "H93 1.49, Si28 2.34, Si37 2.34, Si39 2.34", "Si49": "O84 1.63, O89 1.63, O86 1.63, O92 1.63", "O92": "H94 0.96, Si49 1.63", "H93": "Si46 1.49"}, "hirshfeld_charges_e": {"Si46": 0.06, "Si49": 0.55, "O92": -0.28, "H93": -0.07}, "gap_eV": {"r²SCAN+rVV10": 2.12, "HSE06-D3(BJ)": 2.55}, "dipole_e_Å": -0.05}, {"state": "the surface after the step", "is": "a minimum", "lengths_Å": {"Si46–H93": 1.49}, "stiff_vibrations_per_cm": [2182], "bonded_neighbours_Å": {"Si46": "H93 1.49, Si39 2.34, Si37 2.34, Si28 2.34", "H93": "Si46 1.49"}, "hirshfeld_charges_e": {"Si46": 0.06, "H93": -0.07}, "gap_eV": {"r²SCAN+rVV10": 2.12, "HSE06-D3(BJ)": 2.55}, "band_edges_from_the_vacuum_eV": {"r²SCAN+rVV10": {"highest_filled": -5.35, "lowest_empty": -3.23}, "HSE06-D3(BJ)": {"highest_filled": -5.59, "lowest_empty": -3.03}}, "dipole_e_Å": -0.02}, {"state": "the leaving gas", "is": "a molecule of SiH₄O₄", "lengths_Å": {"Si49–O92": 1.63}, "stiff_vibrations_per_cm": [3854, 3855, 3857, 3859], "bonded_neighbours_Å": {"Si49": "O89 1.63, O86 1.63, O84 1.63, O92 1.63", "O92": "H94 0.96, Si49 1.63"}, "hirshfeld_charges_e": {"Si49": 0.55, "O92": -0.31}, "homo_lumo_gap_eV": {"r²SCAN+rVV10": 7.22, "HSE06-D3(BJ)": 7.94}}]}, "structures": {"about": "Positions in Å of the reacting groups and the atoms that hold them, with the vacuum along +z. The minima and saddles are r²SCAN+rVV10's. The slab is periodic in its plane, so two bonded atoms may be printed a cell apart.", "the path's start": "Si28 5.76 4.04 11.23; Si37 3.82 1.29 13.04; Si39 7.70 1.30 13.02; Si46 5.76 2.63 13.25; Si49 5.59 2.86 15.68; O84 6.03 1.40 16.23; H85 6.64 1.43 17.01; O86 4.02 3.05 16.12; H88 3.62 2.21 16.40; O89 6.50 3.87 16.63; H91 6.18 4.77 16.73; O92 7.68 1.97 18.30; H93 7.57 2.88 17.96; H94 8.60 1.74 18.15", "the saddle": "Si28 5.76 4.00 11.28; Si37 3.88 1.35 13.04; Si39 7.65 1.36 12.99; Si46 5.77 2.73 13.42; Si49 5.54 2.82 16.43; O84 5.61 1.33 17.12; H85 6.46 1.02 17.46; O86 3.92 2.87 16.17; H88 3.53 1.98 16.14; O89 5.72 4.16 17.37; H91 4.88 4.60 17.55; O92 7.42 2.84 16.42; H93 7.80 3.69 16.09; H94 7.83 2.09 15.93", "the path's end": "Si28 5.77 4.08 11.04; Si37 3.84 1.34 12.96; Si39 7.69 1.35 12.95; Si46 5.76 2.68 12.92; Si49 5.44 3.55 18.09; O84 5.92 2.60 19.33; H85 6.05 3.02 20.18; O86 3.85 3.91 18.05; H88 3.27 3.24 17.68; O89 6.23 4.96 18.27; H91 5.90 5.71 17.76; O92 5.76 2.71 16.73; H93 5.76 3.54 14.14; H94 6.56 2.17 16.72"}, "run_times": ["relaxations with the learned potential PET-MAD and D3(BJ), 2 runs (85 to 91 atoms): 46 to 390 s each on 8 vCPUs (AMD EPYC).", "search for the lowest product with the learned potential PET-MAD and D3(BJ), 3 runs (88 to 94 atoms): 175 to 696 s each on 16 vCPUs (AMD EPYC).", "search for the step's paths with the learned potential PET-MAD and D3(BJ) (94 atoms): 3,071 s on 16 vCPUs (AMD EPYC).", "starts for a second search with the learned potential PET-MAD and D3(BJ) (94 atoms): 251 s on 8 vCPUs (AMD EPYC).", "searches for saddles and their ends with a learned potential, and not DFT (94 atoms): 145 s on one shared H100.", "first guesses at the step's saddles with the learned potential PET-MAD and D3(BJ) (94 atoms): 203 s on 16 vCPUs (Intel Xeon).", "relaxations with a learned potential, and not DFT (85 atoms): 14 s on one shared H100.", "checks of the proposed structures with the learned potential PET-MAD and D3(BJ) (94 atoms): 83 s on 8 vCPUs (AMD EPYC).", "single points of a molecule or a capped cluster in HSE06-D3(BJ), ωB97M-V, r²SCAN+rVV10, in a triple-zeta basis, in PySCF, 7 runs (3 to 23 atoms): 12 to 384 s each on 8 vCPUs (AMD EPYC).", "CCSD(T) of a molecule or a capped cluster in a triple-zeta basis, with MP2 in a quadruple-zeta one, in PySCF, 4 runs (20 to 23 atoms): 522 to 1,287 s each on 16 vCPUs (AMD EPYC, Intel Xeon).", "CCSD(T) of a molecule or a capped cluster in a triple-zeta basis, with MP2 in a quadruple-zeta one, in PySCF, 3 runs (3 to 14 atoms): 6 to 119 s each on 8 vCPUs (AMD EPYC)."]}